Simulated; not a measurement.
{"formula": "Na2YbP2O7", "space_group": "P-1", "property": "effective masses", "method": {"name": "r²SCAN without spin–orbit coupling or phonons, as the bare bands' conductivity masses, averaged over each edge's carriers at 300 K", "program": "The DFT code and BoltzTraP2 26.3.1", "known_error": "Our tests don't cover masses that fail their checks, or that are from a gap under 0.1 eV."}, "notes": ["Carrier masses, by BoltzTraP2 on the DFT code's bands in r²SCAN without spin–orbit coupling, whose gap is 0.08 eV. They are averaged over the carriers in all of a band edge's valleys at 300 K, with one relaxation time. Below, k is in the reciprocal axes of the conventional cell. The figures in these notes are only a guide, and aren't given as values.", "Values are capped at 50 mₑ. A heavier mass is only rough, and the interpolation's noise can make it far too light.", "r²SCAN puts ytterbium's filled 4f states too high, so the holes here may be theirs where a real crystal's aren't.", "The remaining notes are on the crystal's structure and ground state.", "r²SCAN binds trivalent Yb too weakly, by about 0.6 eV for each Yb atom beyond its usual error, and divalent YbCl₂ by 0.4, in our tests against measurement.", "r²SCAN puts ytterbium's filled 4f states too high, so the real gap may be much wider than r²SCAN's."], "caution": "Some of these results are doubtful; see the notes after them.", "structure": {"cell": {"a": 5.414, "b": 7.139, "c": 8.858, "alpha": 68.79, "beta": 89.29, "gamma": 88.83}, "sites": [["Na", "2i", 0.2311, 0.202, 0.0193], ["Na", "2i", 0.2639, 0.126, 0.4475], ["Yb", "2i", 0.263, 0.7391, 0.2847], ["P", "2i", 0.2111, 0.576, 0.6917], ["P", "2i", 0.2524, 0.8871, 0.8262], ["O", "2i", 0.0423, 0.0007, 0.7156], ["O", "2i", 0.0637, 0.4374, 0.3362], ["O", "2i", 0.2192, 0.8755, 0], ["O", "2i", 0.2297, 0.6529, 0.8437], ["O", "2i", 0.3389, 0.7313, 0.5481], ["O", "2i", 0.3397, 0.3717, 0.7551], ["O", "2i", 0.4916, 0.0468, 0.2412]], "relaxed_in": "r²SCAN", "starting_structure": "a guess, made by putting other elements into another crystal's structure, and relaxing or resizing it with learned potentials"}, "values": {"electron_mass_mₑ": null, "hole_mass_mₑ": null}, "ground_state": {"method": "r²SCAN", "program": "dft", "energy_above_hull_meV_per_atom": 56, "magnetic_order": "none"}, "notes_on_the_results": {"notes": ["Electrons, whose edge lies at Γ: 0.99 mₑ at 19° from [1−11], 1.00 at 23° from [1−1−1] and 1.07 at 13° from [110], with a harmonic mean of 1.02. Their density-of-states mass, with all bands and valleys, is 1.23 mₑ. At the edge's own wavevector, the next band lies 2.34 eV higher. Among the states within 0.1 eV of the edge, that vertical distance falls to about 1.66 eV.", "Holes, whose edge lies at the zone-boundary point k = (0.5, 0, 0.5): 1100 mₑ at 16° from a, 1400 at 14° from [1−11] and 2100 at 12° from [011], with a harmonic mean of 1400. Their density-of-states mass, with all bands and valleys, is 90 mₑ. At the edge's own wavevector, the next band lies 0.01 eV lower. Among the states within 0.1 eV of the edge, that vertical distance falls to zero.", "With a gap under 0.1 eV the masses are unsure, since a slight error in the levels could close it, or change a light mass greatly.", "The remaining notes are on the crystal's structure and ground state.", "Spin–orbit coupling takes the ground state's density of states at the Fermi level from 0.00 to 1.27 per eV per atom."]}, "run_times": {"this_property": ["r²SCAN single point with band energies, 6 runs (24 atoms, 144 k-points): from 25 s (bands at 1 k-point) to 65 s (bands at 320 k-points) on 16 vCPUs, summing to 4.7 min.", "BoltzTraP2, band interpolation and Boltzmann transport (24 atoms, 15 bands, 507 irreducible k-points): 10 s on 4 vCPUs (AMD EPYC).", "Together these used 75 vCPU-minutes."]}}